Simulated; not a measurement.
{"formula": "TlCoNpS3", "space_group": "Cmcm", "property": "relaxed structure and formation energy", "method": {"name": "r²SCAN", "program": "dft", "known_error": "On compounds of Pa to Cm in our tests, with or without rVV10, it missed over 50 measured formation enthalpies by 0.07 to 0.08 eV per atom and 147 volumes by 2.2% on average."}, "notes": ["A learned potential took the relaxation's first steps, and DFT finished it. No distortion of lower symmetry was looked for, except any that an order of spins or orbitals brings, so the crystal may be unstable against one.", "The values with spin–orbit coupling rest on a further run, with no atom moved and the spins started along c. All the others leave it out. With Pa to Cm we haven't tested the coupling's effect on the formation energy against measurement, and it can differ much between functionals and between programs.", "The hull is built from a list of measured and predicted phases of these elements, in the same method. Most of those were relaxed by a learned potential and then loosely by DFT, which in a few left the potential's cell as it was.", "In our tests the cohesive energies of 22 transition metals missed by 0.4 eV per atom on average, and a compound carries its elements' errors in proportion.", "In our tests the cohesive energies of Th to Cm missed by up to 1 eV per atom.", "Without spin–orbit coupling, which lowers free atoms of Tl, Pb, Bi and Po, the cohesive energy is too high.", "A label such as S1 counts that element's sites, in the structure's order.", "Our list of phases has no other structure of this formula, so none was compared.", "A partly filled 5f shell has several states in r²SCAN, and a calculation can end in one that is up to 0.1 eV per atom above the lowest, with another gap and another ranking of the magnetic orders.", "The moments on neptunium are the spins alone, without the orbital moment, which opposes the spin and is usually as large or larger. The real moments on neptunium, and their order, may be quite different, or they may vanish.", "Neptunium has no stable isotope, so this crystal is radioactive.", "r²SCAN can choose the wrong magnetic order, or give one to a crystal that really has none.", "r²SCAN puts the magnetic metals Cr, Fe and Co too low in energy beside many of their compounds, so this crystal's energy above the hull may be too high."], "values": {"formation_energy_eV_per_atom": -1.183, "energy_above_hull_meV_per_atom": 19, "cohesive_energy_eV_per_atom": 4.52, "band_gap_eV": 0.39, "gap_is_direct": false, "least_direct_gap_eV": 0.44, "density_g_per_cm3": 6.88, "volume_Å3_per_atom": 23.98, "magnetic_order": "antiferromagnetic", "kind_of_order_is_decided_in_this_method": true, "net_moment_μB_per_formula_unit": 0.0, "formation_energy_with_spin_orbit_eV_per_atom": -1.145, "band_gap_with_spin_orbit_eV": 0.43, "dimensions_of_bonding": 3, "is_polar": false, "nearest_neighbours_Å": {"Co–S": 2.26, "Np–S": 2.71, "Tl–S": 3.22}, "neighbours": {"Tl": "8 S (2 at 3.22, 4 at 3.40 and 2 at 3.58 Å)", "Co": "4 S (2 at 2.26 and 2 at 2.41 Å) [CoS₄ tetrahedron, angles 107 to 120°]", "Np": "6 S (2 at 2.71 and 4 at 2.72 Å) [NpS₆ octahedron]", "S1": "2 Co at 2.41 Å (110° apart), 2 Np at 2.71 Å and 2 Tl at 3.22 Å", "S2": "1 Co at 2.26 Å, 2 Np at 2.72 Å and 3 Tl (2 at 3.40 and 1 at 3.58 Å)"}, "shortest_distances_of_other_pairs_Å": {"Co–Np": 3.32, "Tl–Co": 3.67, "Tl–Tl": 3.94, "Co–Co": 3.94, "Np–Np": 3.94}, "lowest_mixture_of_other_formulas": [{"formula": "Tl4NpS4", "space_group": "C2/m", "share_of_atoms": 0.375, "formation_energy_eV_per_atom": -0.99, "structure_is_from": "Alexandria"}, {"formula": "Np2S3", "space_group": "Pnma", "share_of_atoms": 0.312, "formation_energy_eV_per_atom": -2.181, "structure_is_from": "the Materials Project"}, {"formula": "CoS", "space_group": "F-43m", "share_of_atoms": 0.292, "formation_energy_eV_per_atom": -0.51, "structure_is_from": "our own calculations"}, {"formula": "Co", "share_of_atoms": 0.021}], "energy_above_that_mixture_meV_per_atom": 19}, "structure": {"cell": {"a": 3.941, "b": 14.064, "c": 10.386}, "sites": [["Tl", "4c", 0, 0.2646, 0.25], ["Co", "4c", 0, 0.5447, 0.25], ["Np", "4a", 0, 0, 0], ["S", "4c", 0, 0.9458, 0.25], ["S", "8f", 0, 0.3745, 0.5614]], "relaxed_in": "r²SCAN", "before_relaxation": {"source": "a calculated one from the Alexandria database", "space_group": "Cmcm", "cell": {"a": 3.852, "b": 14.314, "c": 10.197}, "sites": [["Tl", "4c", 0, 0.2528, 0.25], ["Co", "4c", 0, 0.5303, 0.25], ["Np", "4a", 0, 0, 0], ["S", "4c", 0, 0.9435, 0.25], ["S", "8f", 0, 0.3801, 0.5677]]}}, "notes_on_the_results": {"notes": ["Through its 8 S, Tl shares faces with 2 Tl, edges with 4 Tl, 3 Co and 6 Np, and corners with 4 Co and 4 Np. Through its 4 S, Co shares edges with 3 Tl and 4 Np, and corners with 4 Tl and 2 Co (Co–S–Co 110°). Through its 6 S, Np shares edges with 6 Tl, 4 Co and 2 Np, and corners with 4 Tl and 2 Np (Np–S–Np 147°).", "The formation energy is relative to hcp Tl, ferromagnetic fcc Co (lower in r²SCAN than its usual form), α-Np and orthorhombic S₈.", "Its gap is called direct or indirect in the zone of the magnetic cell, which is twice as large as the crystal's primitive cell and folds its bands. r²SCAN puts the filled 5f levels of neptunium too high and the empty ones too low, so the real gap may be much wider than r²SCAN's.", "Spin–orbit coupling changes the gap by at most a third, and on average narrows the direct gaps by under a third of the least one, so the bands are taken not to be inverted by it."]}, "run_times": {"relaxation_and_ground_state": ["The learned potential PET-OMat, first guess at the structure, which DFT may not use (12 atoms): 7 s on 4 vCPUs (Intel Xeon).", "r²SCAN single point, 13 runs: from 25 s (12 atoms, 40 k-points, light settings) to 6.5 min (24 atoms, 20 k-points, spin-polarised, light settings) on 4 vCPUs (Intel Xeon), summing to 42 min.", "r²SCAN single point, 11 runs (spin-polarised): from 48 s (12 atoms, 192 k-points) to 7.2 min (24 atoms, 60 k-points, light settings) on 16 vCPUs (Intel Xeon), summing to 31 min.", "r²SCAN relaxation, 6 runs (spin-polarised): from 76 s (12 atoms, 144 k-points, 2 steps) to 4.0 min (24 atoms, 72 k-points, 2 steps) on 16 vCPUs (Intel Xeon), summing to 17 min.", "r²SCAN single point with band energies, 3 runs (24 atoms, spin-polarised): from 4.1 min (20 k-points, bands at 14 k-points) to 9.0 min (72 k-points, bands at 66 k-points) on 16 vCPUs (Intel Xeon), summing to 18 min.", "r²SCAN+SOC single point with band energies, 2 runs (24 atoms, 20 k-points): 25 min (bands at 14 k-points) and 71 min (with a search for the band edges over many further k-points) on 16 vCPUs (Intel Xeon).", "Together these used 46 vCPU-hours."]}}